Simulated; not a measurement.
{"material": "amorphous Y₀.₆Al₀.₄O₁.₅ on GaN", "family": "amorphous insulators on GaN and silicon carbide", "design": {"channel": "GaN", "host": "Y", "guest": "Al", "share": 0.4, "nitrogen": 0}, "what": "one periodic stack of amorphous Y₀.₆Al₀.₄O₁.₅ and GaN(0001), with two interfaces", "formula": "Al18Ga120Y26H18N120O75", "method": "Quenched from the melt with the learned potential PET-MAD, and partly relaxed in r²SCAN with the channel's inner planes held. The barriers use this stack's line-up, HSE06 edges for the channel, and dielectric-dependent PBE0 edges for the vibrating glass. The channel is two mirrored halves, whose backs are capped with hydrogen and face each other across a gap.", "check_against_measurements": {"summary": "Barriers for holes were compared with 18 photoemission values from three groups, mostly of simple oxides on GaN. A change of insulator within one group's values was 0.63 eV off, against 1.03 eV for predicting no change, but among the metal oxides alone it was hardly better than predicting no change. Barriers for electrons failed the same check (1.6 eV off, no better than no change), and oxynitrides, the interface's own dipole and the other properties are unchecked.", "properties": {"barrier for holes": {"bar": "missed, with an error in a change of 0.63 eV, where 0.5 was allowed and predicting no change gives 1.03", "least_change_taken_as_resolved": "0.65 eV"}}, "failed": {"barrier for electrons": "an error in a change of 1.63 eV, against a bar of 0.50 and 1.60 for predicting no change"}}, "known_limit": "Against 12 measured cases on GaN and SiC, ten of this method's conduction edges were within about 0.8 eV, as often high as low. MgO's was about 3 eV too low, and that of an oxide of Al and Ti 1.5 eV too high. So a change in the barrier for electrons between insulators was no better than predicting none.", "caveats": ["By our own rule, a cell is partly crystallised if its cations' strongest Bragg peak is over half a perfect crystal's. Glassy ones have 0.15 to 0.4 of it, and some lie between.", "The hybrid's gaps of these glasses can miss those of real films by about 2 eV either way. Silica's is 9.9 eV against a measured 8.9 (Afanas'ev and Stesmans, 2000), and MgO's barriers on GaN are 2.3 eV for holes and 0.1 for electrons, against a measured 1.2 and 2.8 (Supardan and colleagues, 2019)."], "quench_ps": 13.8, "partly_crystallised": false, "strongest_bragg_peak_of_the_cations": 0.265, "barriers_ev": {"electrons": 2.121, "holes": 0.93}, "r2scan_gap_at_one_k_point_ev": 2.309, "largest_force_left_ev_angstrom": 0.152, "structure_from_learned_potential": {"lattice_angstrom": [[9.567, 5.524, 0.0], [-9.567, 5.524, 0.0], [0.0, 0.0, 45.413]], "sites_fractional": [["Ga", 1.0, 0.4995, 0.6103], ["Ga", 0.1618, 0.8333, 0.6175], ["Ga", 0.9976, 0.002, 0.6176], ["Ga", 0.1654, 0.3295, 0.6167], ["Ga", 0.3299, 0.6636, 0.6193], ["Ga", 0.331, 0.1599, 0.6189], ["Ga", 0.4887, 0.4908, 0.6172], ["Ga", 0.6614, 0.8276, 0.6198], ["Ga", 0.5059, 0.9987, 0.6193], ["Ga", 0.6631, 0.3296, 0.6187], ["Ga", 0.8344, 0.669, 0.6153], ["Ga", 0.8322, 0.1681, 0.6194], ["N", 0.1646, 0.6686, 0.6034], ["N", 0.3359, 0.9961, 0.6051], ["N", 0.1666, 0.1622, 0.6029], ["N", 0.3289, 0.4976, 0.6029], ["N", 0.4968, 0.8299, 0.6041], ["N", 0.4967, 0.3283, 0.6038], ["N", 0.6604, 0.6599, 0.6046], ["N", 0.8281, 0.9986, 0.6047], ["N", 0.6667, 0.1666, 0.604], ["N", 0.8313, 0.4982, 0.6034], ["N", 0.9986, 0.8358, 0.6024], ["N", 0.9997, 0.3322, 0.6032], ["Ga", 0.1687, 0.6688, 0.5599], ["Ga", 0.3346, 0.0002, 0.5614], ["Ga", 0.167, 0.1655, 0.5605], ["Ga", 0.333, 0.5, 0.5605], ["Ga", 0.4999, 0.8332, 0.5613], ["Ga", 0.4992, 0.3324, 0.5609], ["Ga", 0.6649, 0.6662, 0.561], ["Ga", 0.8322, 0.9994, 0.5614], ["Ga", 0.6665, 0.1663, 0.5611], ["Ga", 0.8313, 0.4994, 0.5597], ["Ga", 0.0005, 0.8346, 0.56], ["Ga", 0.9999, 0.3311, 0.5598], ["N", 0.0, 0.5, 0.5465], ["N", 0.1667, 0.8333, 0.5465], ["N", 0.0, 0.0, 0.5465], ["N", 0.1667, 0.3333, 0.5465], ["N", 0.3333, 0.6667, 0.5465], ["N", 0.3333, 0.1667, 0.5465], ["N", 0.5, 0.5, 0.5465], ["N", 0.6667, 0.8333, 0.5465], ["N", 0.5, 0.0, 0.5465], ["N", 0.6667, 0.3333, 0.5465], ["N", 0.8333, 0.6667, 0.5465], ["N", 0.8333, 0.1667, 0.5465], ["Ga", 0.0, 0.5, 0.5035], ["Ga", 0.1667, 0.8333, 0.5035], ["Ga", 0.0, 0.0, 0.5035], ["Ga", 0.1667, 0.3333, 0.5035], ["Ga", 0.3333, 0.6667, 0.5035], ["Ga", 0.3333, 0.1667, 0.5035], ["Ga", 0.5, 0.5, 0.5035], ["Ga", 0.6667, 0.8333, 0.5035], ["Ga", 0.5, 0.0, 0.5035], ["Ga", 0.6667, 0.3333, 0.5035], ["Ga", 0.8333, 0.6667, 0.5035], ["Ga", 0.8333, 0.1667, 0.5035], ["N", 0.1667, 0.6667, 0.4894], ["N", 0.3333, 1.0, 0.4894], ["N", 0.1667, 0.1667, 0.4894], ["N", 0.3333, 0.5, 0.4894], ["N", 0.5, 0.8333, 0.4894], ["N", 0.5, 0.3333, 0.4894], ["N", 0.6667, 0.6667, 0.4894], ["N", 0.8333, 1.0, 0.4894], ["N", 0.6667, 0.1667, 0.4894], ["N", 0.8333, 0.5, 0.4894], ["N", 0.0, 0.8333, 0.4894], ["N", 1.0, 0.3333, 0.4894], ["Ga", 0.1667, 0.6667, 0.4463], ["Ga", 0.3333, 1.0, 0.4463], ["Ga", 0.1667, 0.1667, 0.4463], ["Ga", 0.3333, 0.5, 0.4463], ["Ga", 0.5, 0.8333, 0.4463], ["Ga", 0.5, 0.3333, 0.4463], ["Ga", 0.6667, 0.6667, 0.4463], ["Ga", 0.8333, 1.0, 0.4463], ["Ga", 0.6667, 0.1667, 0.4463], ["Ga", 0.8333, 0.5, 0.4463], ["Ga", 0.0, 0.8333, 0.4463], ["Ga", 1.0, 0.3333, 0.4463], ["N", 0.0, 0.5, 0.4322], ["N", 0.1667, 0.8333, 0.4322], ["N", 0.0, 0.0, 0.4322], ["N", 0.1667, 0.3333, 0.4322], ["N", 0.3333, 0.6667, 0.4322], ["N", 0.3333, 0.1667, 0.4322], ["N", 0.5, 0.5, 0.4322], ["N", 0.6667, 0.8333, 0.4322], ["N", 0.5, 0.0, 0.4322], ["N", 0.6667, 0.3333, 0.4322], ["N", 0.8333, 0.6667, 0.4322], ["N", 0.8333, 0.1667, 0.4322], ["Ga", 0.0, 0.5, 0.3891], ["Ga", 0.1667, 0.8333, 0.3891], ["Ga", 0.0, 0.0, 0.3891], ["Ga", 0.1667, 0.3333, 0.3891], ["Ga", 0.3333, 0.6667, 0.3891], ["Ga", 0.3333, 0.1667, 0.3891], ["Ga", 0.5, 0.5, 0.3891], ["Ga", 0.6667, 0.8333, 0.3891], ["Ga", 0.5, 0.0, 0.3891], ["Ga", 0.6667, 0.3333, 0.3891], ["Ga", 0.8333, 0.6667, 0.3891], ["Ga", 0.8333, 0.1667, 0.3891], ["N", 0.1667, 0.6667, 0.375], ["N", 0.3333, 1.0, 0.375], ["N", 0.1667, 0.1667, 0.375], ["N", 0.3333, 0.5, 0.375], ["N", 0.5, 0.8333, 0.375], ["N", 0.5, 0.3333, 0.375], ["N", 0.6667, 0.6667, 0.375], ["N", 0.8333, 1.0, 0.375], ["N", 0.6667, 0.1667, 0.375], ["N", 0.8333, 0.5, 0.375], ["N", 0.0, 0.8333, 0.375], ["N", 1.0, 0.3333, 0.375], ["H", 0.3333, 1.0, 0.3525], ["H", 0.1667, 0.1667, 0.3525], ["H", 0.3333, 0.5, 0.3525], ["H", 0.5, 0.8333, 0.3525], ["H", 0.6667, 0.6667, 0.3525], ["H", 0.6667, 0.1667, 0.3525], ["H", 0.8333, 0.5, 0.3525], ["H", 0.0, 0.8333, 0.3525], ["H", 1.0, 0.3333, 0.3525], ["Ga", 0.001, 0.5044, 0.999], ["Ga", 0.1656, 0.8367, 0.0001], ["Ga", 0.9972, 0.0001, 0.0036], ["Ga", 0.1639, 0.3399, 0.0005], ["Ga", 0.3303, 0.6671, 0.9979], ["Ga", 0.3411, 0.1704, 0.0006], ["Ga", 0.5093, 0.5068, 0.9994], ["Ga", 0.6696, 0.8349, 0.0004], ["Ga", 0.5049, 0.0025, 0.9982], ["Ga", 0.6705, 0.3347, 0.999], ["Ga", 0.8362, 0.6713, 0.001], ["Ga", 0.8343, 0.1717, 0.0025], ["N", 0.1666, 0.6698, 0.0136], ["N", 0.3368, 0.0011, 0.0134], ["N", 0.1696, 0.1709, 0.0128], ["N", 0.3371, 0.503, 0.0126], ["N", 0.4998, 0.833, 0.0126], ["N", 0.5049, 0.3377, 0.0139], ["N", 0.6709, 0.6719, 0.0151], ["N", 0.8323, 0.0032, 0.0154], ["N", 0.6656, 0.1678, 0.0147], ["N", 0.8345, 0.5027, 0.0135], ["N", 0.0016, 0.8364, 0.0157], ["N", 0.9996, 0.3394, 0.0152], ["Ga", 0.1668, 0.6668, 0.0567], ["Ga", 0.3342, 0.9998, 0.0567], ["Ga", 0.1678, 0.1678, 0.057], ["Ga", 0.3346, 0.5011, 0.0564], ["Ga", 0.4997, 0.8333, 0.0563], ["Ga", 0.5014, 0.3344, 0.0569], ["Ga", 0.6672, 0.6674, 0.0576], ["Ga", 0.8324, 0.9999, 0.058], ["Ga", 0.6657, 0.1666, 0.0573], ["Ga", 0.8335, 0.4999, 0.0568], ["Ga", 0.0003, 0.833, 0.058], ["Ga", 0.0001, 0.3346, 0.0577], ["N", 0.0, 0.5, 0.0713], ["N", 0.1667, 0.8333, 0.0713], ["N", 0.0, 0.0, 0.0713], ["N", 0.1667, 0.3333, 0.0713], ["N", 0.3333, 0.6667, 0.0713], ["N", 0.3333, 0.1667, 0.0713], ["N", 0.5, 0.5, 0.0713], ["N", 0.6667, 0.8333, 0.0713], ["N", 0.5, 0.0, 0.0713], ["N", 0.6667, 0.3333, 0.0713], ["N", 0.8333, 0.6667, 0.0713], ["N", 0.8333, 0.1667, 0.0713], ["Ga", 0.0, 0.5, 0.1144], ["Ga", 0.1667, 0.8333, 0.1144], ["Ga", 0.0, 0.0, 0.1144], ["Ga", 0.1667, 0.3333, 0.1144], ["Ga", 0.3333, 0.6667, 0.1144], ["Ga", 0.3333, 0.1667, 0.1144], ["Ga", 0.5, 0.5, 0.1144], ["Ga", 0.6667, 0.8333, 0.1144], ["Ga", 0.5, 0.0, 0.1144], ["Ga", 0.6667, 0.3333, 0.1144], ["Ga", 0.8333, 0.6667, 0.1144], ["Ga", 0.8333, 0.1667, 0.1144], ["N", 0.1667, 0.6667, 0.1285], ["N", 0.3333, 1.0, 0.1285], ["N", 0.1667, 0.1667, 0.1285], ["N", 0.3333, 0.5, 0.1285], ["N", 0.5, 0.8333, 0.1285], ["N", 0.5, 0.3333, 0.1285], ["N", 0.6667, 0.6667, 0.1285], ["N", 0.8333, 1.0, 0.1285], ["N", 0.6667, 0.1667, 0.1285], ["N", 0.8333, 0.5, 0.1285], ["N", 0.0, 0.8333, 0.1285], ["N", 1.0, 0.3333, 0.1285], ["Ga", 0.1667, 0.6667, 0.1716], ["Ga", 0.3333, 1.0, 0.1716], ["Ga", 0.1667, 0.1667, 0.1716], ["Ga", 0.3333, 0.5, 0.1716], ["Ga", 0.5, 0.8333, 0.1716], ["Ga", 0.5, 0.3333, 0.1716], ["Ga", 0.6667, 0.6667, 0.1716], ["Ga", 0.8333, 1.0, 0.1716], ["Ga", 0.6667, 0.1667, 0.1716], ["Ga", 0.8333, 0.5, 0.1716], ["Ga", 0.0, 0.8333, 0.1716], ["Ga", 1.0, 0.3333, 0.1716], ["N", 0.0, 0.5, 0.1857], ["N", 0.1667, 0.8333, 0.1857], ["N", 0.0, 0.0, 0.1857], ["N", 0.1667, 0.3333, 0.1857], ["N", 0.3333, 0.6667, 0.1857], ["N", 0.3333, 0.1667, 0.1857], ["N", 0.5, 0.5, 0.1857], ["N", 0.6667, 0.8333, 0.1857], ["N", 0.5, 0.0, 0.1857], ["N", 0.6667, 0.3333, 0.1857], ["N", 0.8333, 0.6667, 0.1857], ["N", 0.8333, 0.1667, 0.1857], ["Ga", 0.0, 0.5, 0.2288], ["Ga", 0.1667, 0.8333, 0.2288], ["Ga", 0.0, 0.0, 0.2288], ["Ga", 0.1667, 0.3333, 0.2288], ["Ga", 0.3333, 0.6667, 0.2288], ["Ga", 0.3333, 0.1667, 0.2288], ["Ga", 0.5, 0.5, 0.2288], ["Ga", 0.6667, 0.8333, 0.2288], ["Ga", 0.5, 0.0, 0.2288], ["Ga", 0.6667, 0.3333, 0.2288], ["Ga", 0.8333, 0.6667, 0.2288], ["Ga", 0.8333, 0.1667, 0.2288], ["N", 0.1667, 0.6667, 0.2429], ["N", 0.3333, 1.0, 0.2429], ["N", 0.1667, 0.1667, 0.2429], ["N", 0.3333, 0.5, 0.2429], ["N", 0.5, 0.8333, 0.2429], ["N", 0.5, 0.3333, 0.2429], ["N", 0.6667, 0.6667, 0.2429], ["N", 0.8333, 1.0, 0.2429], ["N", 0.6667, 0.1667, 0.2429], ["N", 0.8333, 0.5, 0.2429], ["N", 0.0, 0.8333, 0.2429], ["N", 1.0, 0.3333, 0.2429], ["H", 0.3333, 1.0, 0.2653], ["H", 0.1667, 0.1667, 0.2653], ["H", 0.3333, 0.5, 0.2653], ["H", 0.5, 0.8333, 0.2653], ["H", 0.6667, 0.6667, 0.2653], ["H", 0.6667, 0.1667, 0.2653], ["H", 0.8333, 0.5, 0.2653], ["H", 0.0, 0.8333, 0.2653], ["H", 1.0, 0.3333, 0.2653], ["O", 0.4056, 0.8628, 0.7623], ["Al", 0.3062, 0.2924, 0.6726], ["O", 0.8517, 0.6881, 0.6558], ["Al", 0.8321, 0.0158, 0.9432], ["O", 0.3405, 0.0495, 0.8761], ["O", 0.2674, 0.0385, 0.7897], ["O", 0.5588, 0.6248, 0.909], ["O", 0.0155, 0.1059, 0.7414], ["O", 0.9735, 0.2823, 0.7843], ["O", 0.0932, 0.3635, 0.8507], ["O", 0.7554, 0.0064, 0.7056], ["O", 0.736, 0.5264, 0.9175], ["O", 0.5881, 0.0801, 0.8544], ["O", 0.3543, 0.1805, 0.9594], ["Y", 0.7544, 0.815, 0.7286], ["O", 0.1268, 0.3285, 0.9606], ["O", 0.6696, 0.5119, 0.809], ["Y", 0.3906, 0.5837, 0.6923], ["O", 0.1969, 0.7669, 0.7159], ["Al", 0.206, 0.0989, 0.8766], ["O", 0.7521, 0.7627, 0.8544], ["O", 0.5203, 0.7042, 0.7977], ["O", 0.284, 0.6255, 0.8629], ["O", 0.5539, 0.1795, 0.9114], ["O", 0.8581, 0.6975, 0.9607], ["Y", 0.4278, 0.3429, 0.816], ["Al", 0.5335, 0.8704, 0.788], ["O", 0.7999, 0.3326, 0.8217], ["O", 0.0997, 0.5674, 0.8108], ["Y", 0.8059, 0.1276, 0.753], ["O", 0.6332, 0.806, 0.6596], ["O", 0.9585, 0.303, 0.718], ["Al", 0.3311, 0.7523, 0.7326], ["Y", 0.4663, 0.0984, 0.7622], ["O", 0.5217, 0.0134, 0.9571], ["O", 0.0202, 0.6358, 0.9108], ["Y", 0.0637, 0.1996, 0.8234], ["O", 0.7022, 0.0175, 0.9179], ["O", 0.3057, 0.2607, 0.9042], ["Al", 0.9495, 0.4224, 0.796], ["O", 0.4562, 0.5299, 0.849], ["O", 0.4547, 0.4543, 0.6589], ["O", 0.5633, 0.529, 0.9605], ["O", 0.7843, 0.4873, 0.712], ["Y", 0.9872, 0.6559, 0.7334], ["O", 0.6746, 0.3508, 0.6585], ["Y", 0.1907, 0.8205, 0.8053], ["Al", 0.7129, 0.1421, 0.8261], ["Al", 0.8675, 0.4909, 0.9307], ["O", 0.3292, 0.1546, 0.6601], ["O", 0.7093, 0.9037, 0.7688], ["Al", 0.6067, 0.9208, 0.6815], ["O", 0.8468, 0.3253, 0.9175], ["O", 0.2666, 0.3334, 0.7074], ["O", 0.6587, 0.1928, 0.7345], ["O", 0.6914, 0.8424, 0.9592], ["O", 0.8495, 0.8235, 0.9156], ["O", 0.5651, 0.8239, 0.8774], ["Al", 0.9884, 0.8415, 0.6715], ["O", 0.8917, 0.4806, 0.767], ["Y", 0.9865, 0.1584, 0.6882], ["O", 0.1476, 0.8544, 0.9599], ["Y", 0.5119, 0.8012, 0.9282], ["Y", 0.1628, 0.1727, 0.9409], ["O", 0.3135, 0.7984, 0.9124], ["Y", 0.3119, 0.5818, 0.8168], ["Y", 0.1564, 0.3527, 0.7477], ["O", 0.8696, 0.5649, 0.8555], ["O", 0.0267, 0.0037, 0.8617], ["O", 0.1606, 0.2913, 0.6558], ["O", 0.9732, 0.1521, 0.9171], ["O", 0.9853, 0.9887, 0.6585], ["Y", 0.6719, 0.5317, 0.6788], ["Al", 0.7301, 0.4404, 0.8363], ["O", 0.8314, 0.1648, 0.9616], ["Y", 0.0565, 0.5424, 0.8649], ["Al", 0.9962, 0.8539, 0.9421], ["Y", 0.5271, 0.3594, 0.93], ["O", 0.0565, 0.7961, 0.7693], ["O", 0.5303, 0.0066, 0.6609], ["Al", 0.9973, 0.3224, 0.9334], ["O", 0.2982, 0.6376, 0.6577], ["O", 0.8328, 0.0872, 0.8354], ["Al", 0.1687, 0.6312, 0.9316], ["O", 0.6276, 0.065, 0.7926], ["O", 0.463, 0.8196, 0.7051], ["Y", 0.8118, 0.9846, 0.8773], ["O", 0.494, 0.2992, 0.7741], ["O", 0.5695, 0.3229, 0.8532], ["O", 0.2794, 0.5755, 0.7361], ["O", 0.2546, 0.2324, 0.8483], ["Y", 0.9535, 0.771, 0.8758], ["O", 0.3139, 0.6692, 0.9576], ["O", 0.1424, 0.7838, 0.8528], ["Y", 0.6894, 0.4585, 0.7589], ["Y", 0.7224, 0.7344, 0.8027], ["Y", 0.3329, 0.9926, 0.9298], ["Al", 0.581, 0.6737, 0.8707], ["Y", 0.3824, 0.8555, 0.864], ["O", 0.1409, 0.8461, 0.6578], ["Y", 0.1373, 0.9989, 0.7489], ["O", 0.777, 0.6837, 0.7606], ["O", 0.3906, 0.8246, 0.8169], ["O", 0.326, 0.0607, 0.7242], ["Y", 0.2705, 0.4205, 0.8796], ["Y", 0.771, 0.2881, 0.6943], ["O", 0.5939, 0.6212, 0.7108], ["Al", 0.7086, 0.6617, 0.9353], ["O", 0.9637, 0.8333, 0.7101], ["O", 0.9751, 0.9906, 0.9619], ["O", 0.0068, 0.5083, 0.9576], ["O", 0.6868, 0.3245, 0.9585], ["Al", 0.6868, 0.171, 0.9362], ["O", 0.1362, 0.4703, 0.9116], ["O", 0.128, 0.9772, 0.9138], ["Al", 0.5225, 0.1715, 0.873], ["O", 0.8514, 0.1994, 0.6589], ["O", 0.2565, 0.3704, 0.7944], ["Y", 0.3279, 0.9516, 0.6856]]}, "structure_after_r2scan": {"lattice_angstrom": [[9.567, 5.524, 0.0], [-9.567, 5.524, 0.0], [0.0, 0.0, 45.413]], "sites_fractional": [["Ga", 0.0011, 0.4997, 0.6115], ["Ga", 0.1605, 0.8315, 0.6183], ["Ga", 0.9958, 0.9998, 0.6183], ["Ga", 0.1642, 0.33, 0.6178], ["Ga", 0.326, 0.6603, 0.6188], ["Ga", 0.3302, 0.1615, 0.6183], ["Ga", 0.4887, 0.4907, 0.6173], ["Ga", 0.657, 0.8276, 0.6195], ["Ga", 0.5055, 0.9996, 0.6191], ["Ga", 0.6629, 0.3295, 0.6194], ["Ga", 0.8317, 0.6668, 0.6161], ["Ga", 0.8309, 0.1675, 0.6198], ["N", 0.1631, 0.6694, 0.6029], ["N", 0.3336, 0.9958, 0.6056], ["N", 0.1643, 0.1616, 0.6033], ["N", 0.3283, 0.4953, 0.6027], ["N", 0.4925, 0.8293, 0.6038], ["N", 0.4969, 0.3282, 0.6038], ["N", 0.6597, 0.6606, 0.6048], ["N", 0.8269, 0.9975, 0.605], ["N", 0.6664, 0.1668, 0.6041], ["N", 0.8313, 0.4978, 0.6039], ["N", 0.9973, 0.834, 0.6031], ["N", 0.9989, 0.3316, 0.6036], ["Ga", 0.1681, 0.6688, 0.56], ["Ga", 0.3341, 0.9998, 0.5616], ["Ga", 0.1666, 0.1657, 0.5608], ["Ga", 0.3328, 0.4995, 0.5605], ["Ga", 0.499, 0.8331, 0.5612], ["Ga", 0.4995, 0.3326, 0.561], ["Ga", 0.6649, 0.6662, 0.5612], ["Ga", 0.8322, 0.9995, 0.5617], ["Ga", 0.6667, 0.1666, 0.5612], ["Ga", 0.8316, 0.4993, 0.5602], ["Ga", 0.0003, 0.8343, 0.5605], ["Ga", 1.0, 0.3314, 0.5602], ["N", 0.0, 0.5, 0.5465], ["N", 0.1667, 0.8333, 0.5465], ["N", 0.0, 0.0, 0.5465], ["N", 0.1667, 0.3333, 0.5465], ["N", 0.3333, 0.6667, 0.5465], ["N", 0.3333, 0.1667, 0.5465], ["N", 0.5, 0.5, 0.5465], ["N", 0.6667, 0.8333, 0.5465], ["N", 0.5, 0.0, 0.5465], ["N", 0.6667, 0.3333, 0.5465], ["N", 0.8333, 0.6667, 0.5465], ["N", 0.8333, 0.1667, 0.5465], ["Ga", 0.0, 0.5, 0.5035], ["Ga", 0.1667, 0.8333, 0.5035], ["Ga", 0.0, 0.0, 0.5035], ["Ga", 0.1667, 0.3333, 0.5035], ["Ga", 0.3333, 0.6667, 0.5035], ["Ga", 0.3333, 0.1667, 0.5035], ["Ga", 0.5, 0.5, 0.5035], ["Ga", 0.6667, 0.8333, 0.5035], ["Ga", 0.5, 0.0, 0.5035], ["Ga", 0.6667, 0.3333, 0.5035], ["Ga", 0.8333, 0.6667, 0.5035], ["Ga", 0.8333, 0.1667, 0.5035], ["N", 0.1667, 0.6667, 0.4894], ["N", 0.3333, 1.0, 0.4894], ["N", 0.1667, 0.1667, 0.4894], ["N", 0.3333, 0.5, 0.4894], ["N", 0.5, 0.8333, 0.4894], ["N", 0.5, 0.3333, 0.4894], ["N", 0.6667, 0.6667, 0.4894], ["N", 0.8333, 1.0, 0.4894], ["N", 0.6667, 0.1667, 0.4894], ["N", 0.8333, 0.5, 0.4894], ["N", 0.0, 0.8333, 0.4894], ["N", 1.0, 0.3333, 0.4894], ["Ga", 0.1667, 0.6667, 0.4463], ["Ga", 0.3333, 1.0, 0.4463], ["Ga", 0.1667, 0.1667, 0.4463], ["Ga", 0.3333, 0.5, 0.4463], ["Ga", 0.5, 0.8333, 0.4463], ["Ga", 0.5, 0.3333, 0.4463], ["Ga", 0.6667, 0.6667, 0.4463], ["Ga", 0.8333, 1.0, 0.4463], ["Ga", 0.6667, 0.1667, 0.4463], ["Ga", 0.8333, 0.5, 0.4463], ["Ga", 0.0, 0.8333, 0.4463], ["Ga", 1.0, 0.3333, 0.4463], ["N", 0.0, 0.5, 0.4322], ["N", 0.1667, 0.8333, 0.4322], ["N", 0.0, 0.0, 0.4322], ["N", 0.1667, 0.3333, 0.4322], ["N", 0.3333, 0.6667, 0.4322], ["N", 0.3333, 0.1667, 0.4322], ["N", 0.5, 0.5, 0.4322], ["N", 0.6667, 0.8333, 0.4322], ["N", 0.5, 0.0, 0.4322], ["N", 0.6667, 0.3333, 0.4322], ["N", 0.8333, 0.6667, 0.4322], ["N", 0.8333, 0.1667, 0.4322], ["Ga", 0.0, 0.5, 0.3891], ["Ga", 0.1667, 0.8333, 0.3891], ["Ga", 0.0, 0.0, 0.3891], ["Ga", 0.1667, 0.3333, 0.3891], ["Ga", 0.3333, 0.6667, 0.3891], ["Ga", 0.3333, 0.1667, 0.3891], ["Ga", 0.5, 0.5, 0.3891], ["Ga", 0.6667, 0.8333, 0.3891], ["Ga", 0.5, 0.0, 0.3891], ["Ga", 0.6667, 0.3333, 0.3891], ["Ga", 0.8333, 0.6667, 0.3891], ["Ga", 0.8333, 0.1667, 0.3891], ["N", 0.1667, 0.6667, 0.375], ["N", 0.3333, 1.0, 0.375], ["N", 0.1667, 0.1667, 0.375], ["N", 0.3333, 0.5, 0.375], ["N", 0.5, 0.8333, 0.375], ["N", 0.5, 0.3333, 0.375], ["N", 0.6667, 0.6667, 0.375], ["N", 0.8333, 1.0, 0.375], ["N", 0.6667, 0.1667, 0.375], ["N", 0.8333, 0.5, 0.375], ["N", 0.0, 0.8333, 0.375], ["N", 1.0, 0.3333, 0.375], ["H", 0.3333, 1.0, 0.3525], ["H", 0.1667, 0.1667, 0.3525], ["H", 0.3333, 0.5, 0.3525], ["H", 0.5, 0.8333, 0.3525], ["H", 0.6667, 0.6667, 0.3525], ["H", 0.6667, 0.1667, 0.3525], ["H", 0.8333, 0.5, 0.3525], ["H", 0.0, 0.8333, 0.3525], ["H", 1.0, 0.3333, 0.3525], ["Ga", 0.0028, 0.5043, 0.999], ["Ga", 0.1671, 0.8362, 1.0], ["Ga", 0.9986, 0.9995, 0.0034], ["Ga", 0.1654, 0.3396, 0.0003], ["Ga", 0.3322, 0.6675, 0.9976], ["Ga", 0.3434, 0.1701, 0.0004], ["Ga", 0.5112, 0.5064, 0.999], ["Ga", 0.6709, 0.8344, 0.9999], ["Ga", 0.5069, 0.0022, 0.998], ["Ga", 0.6726, 0.3346, 0.9987], ["Ga", 0.8375, 0.671, 0.0008], ["Ga", 0.8357, 0.1712, 0.0023], ["N", 0.1684, 0.6696, 0.0136], ["N", 0.3386, 0.0007, 0.0134], ["N", 0.1713, 0.1704, 0.0128], ["N", 0.3389, 0.503, 0.0124], ["N", 0.5017, 0.833, 0.0126], ["N", 0.5071, 0.3377, 0.0138], ["N", 0.6723, 0.6716, 0.0149], ["N", 0.8338, 0.0027, 0.0153], ["N", 0.6675, 0.1678, 0.0146], ["N", 0.8363, 0.5028, 0.0135], ["N", 0.0031, 0.8362, 0.0156], ["N", 0.0011, 0.3391, 0.015], ["Ga", 0.1669, 0.6669, 0.0566], ["Ga", 0.3344, 0.9997, 0.0566], ["Ga", 0.168, 0.1679, 0.0568], ["Ga", 0.3349, 0.5012, 0.0561], ["Ga", 0.4999, 0.8333, 0.0561], ["Ga", 0.5017, 0.3345, 0.0567], ["Ga", 0.6674, 0.6674, 0.0573], ["Ga", 0.8324, 0.9998, 0.0578], ["Ga", 0.6658, 0.1666, 0.0571], ["Ga", 0.8337, 0.5, 0.0566], ["Ga", 0.0004, 0.8329, 0.0579], ["Ga", 0.0001, 0.3346, 0.0575], ["N", 0.0, 0.5, 0.0713], ["N", 0.1667, 0.8333, 0.0713], ["N", 0.0, 0.0, 0.0713], ["N", 0.1667, 0.3333, 0.0713], ["N", 0.3333, 0.6667, 0.0713], ["N", 0.3333, 0.1667, 0.0713], ["N", 0.5, 0.5, 0.0713], ["N", 0.6667, 0.8333, 0.0713], ["N", 0.5, 0.0, 0.0713], ["N", 0.6667, 0.3333, 0.0713], ["N", 0.8333, 0.6667, 0.0713], ["N", 0.8333, 0.1667, 0.0713], ["Ga", 0.0, 0.5, 0.1144], ["Ga", 0.1667, 0.8333, 0.1144], ["Ga", 0.0, 0.0, 0.1144], ["Ga", 0.1667, 0.3333, 0.1144], ["Ga", 0.3333, 0.6667, 0.1144], ["Ga", 0.3333, 0.1667, 0.1144], ["Ga", 0.5, 0.5, 0.1144], ["Ga", 0.6667, 0.8333, 0.1144], ["Ga", 0.5, 0.0, 0.1144], ["Ga", 0.6667, 0.3333, 0.1144], ["Ga", 0.8333, 0.6667, 0.1144], ["Ga", 0.8333, 0.1667, 0.1144], ["N", 0.1667, 0.6667, 0.1285], ["N", 0.3333, 1.0, 0.1285], ["N", 0.1667, 0.1667, 0.1285], ["N", 0.3333, 0.5, 0.1285], ["N", 0.5, 0.8333, 0.1285], ["N", 0.5, 0.3333, 0.1285], ["N", 0.6667, 0.6667, 0.1285], ["N", 0.8333, 1.0, 0.1285], ["N", 0.6667, 0.1667, 0.1285], ["N", 0.8333, 0.5, 0.1285], ["N", 0.0, 0.8333, 0.1285], ["N", 1.0, 0.3333, 0.1285], ["Ga", 0.1667, 0.6667, 0.1716], ["Ga", 0.3333, 1.0, 0.1716], ["Ga", 0.1667, 0.1667, 0.1716], ["Ga", 0.3333, 0.5, 0.1716], ["Ga", 0.5, 0.8333, 0.1716], ["Ga", 0.5, 0.3333, 0.1716], ["Ga", 0.6667, 0.6667, 0.1716], ["Ga", 0.8333, 1.0, 0.1716], ["Ga", 0.6667, 0.1667, 0.1716], ["Ga", 0.8333, 0.5, 0.1716], ["Ga", 0.0, 0.8333, 0.1716], ["Ga", 1.0, 0.3333, 0.1716], ["N", 0.0, 0.5, 0.1857], ["N", 0.1667, 0.8333, 0.1857], ["N", 0.0, 0.0, 0.1857], ["N", 0.1667, 0.3333, 0.1857], ["N", 0.3333, 0.6667, 0.1857], ["N", 0.3333, 0.1667, 0.1857], ["N", 0.5, 0.5, 0.1857], ["N", 0.6667, 0.8333, 0.1857], ["N", 0.5, 0.0, 0.1857], ["N", 0.6667, 0.3333, 0.1857], ["N", 0.8333, 0.6667, 0.1857], ["N", 0.8333, 0.1667, 0.1857], ["Ga", 0.0, 0.5, 0.2288], ["Ga", 0.1667, 0.8333, 0.2288], ["Ga", 0.0, 0.0, 0.2288], ["Ga", 0.1667, 0.3333, 0.2288], ["Ga", 0.3333, 0.6667, 0.2288], ["Ga", 0.3333, 0.1667, 0.2288], ["Ga", 0.5, 0.5, 0.2288], ["Ga", 0.6667, 0.8333, 0.2288], ["Ga", 0.5, 0.0, 0.2288], ["Ga", 0.6667, 0.3333, 0.2288], ["Ga", 0.8333, 0.6667, 0.2288], ["Ga", 0.8333, 0.1667, 0.2288], ["N", 0.1667, 0.6667, 0.2429], ["N", 0.3333, 1.0, 0.2429], ["N", 0.1667, 0.1667, 0.2429], ["N", 0.3333, 0.5, 0.2429], ["N", 0.5, 0.8333, 0.2429], ["N", 0.5, 0.3333, 0.2429], ["N", 0.6667, 0.6667, 0.2429], ["N", 0.8333, 1.0, 0.2429], ["N", 0.6667, 0.1667, 0.2429], ["N", 0.8333, 0.5, 0.2429], ["N", 0.0, 0.8333, 0.2429], ["N", 1.0, 0.3333, 0.2429], ["H", 0.3333, 1.0, 0.2653], ["H", 0.1667, 0.1667, 0.2653], ["H", 0.3333, 0.5, 0.2653], ["H", 0.5, 0.8333, 0.2653], ["H", 0.6667, 0.6667, 0.2653], ["H", 0.6667, 0.1667, 0.2653], ["H", 0.8333, 0.5, 0.2653], ["H", 0.0, 0.8333, 0.2653], ["H", 1.0, 0.3333, 0.2653], ["O", 0.465, 0.8597, 0.7564], ["Al", 0.3046, 0.2928, 0.6728], ["O", 0.8433, 0.6808, 0.6569], ["Al", 0.8349, 0.0137, 0.943], ["O", 0.3429, 0.0444, 0.8765], ["O", 0.2541, 0.9981, 0.7877], ["O", 0.5646, 0.6245, 0.9081], ["O", 0.0227, 0.1019, 0.7385], ["O", 0.9747, 0.2699, 0.7842], ["O", 0.0945, 0.3542, 0.8519], ["O", 0.7313, 0.992, 0.7067], ["O", 0.74, 0.5238, 0.9172], ["O", 0.585, 0.0719, 0.8537], ["O", 0.3585, 0.1792, 0.9594], ["Y", 0.7492, 0.807, 0.7288], ["O", 0.1296, 0.3263, 0.9605], ["O", 0.6748, 0.4963, 0.8086], ["Y", 0.3734, 0.5785, 0.691], ["O", 0.1785, 0.7715, 0.7429], ["Al", 0.2079, 0.0926, 0.8771], ["O", 0.7591, 0.7534, 0.8539], ["O", 0.5429, 0.7036, 0.8016], ["O", 0.2877, 0.6209, 0.8615], ["O", 0.5578, 0.1752, 0.9115], ["O", 0.86, 0.696, 0.9606], ["Y", 0.4343, 0.3434, 0.8184], ["Al", 0.5566, 0.86, 0.7881], ["O", 0.8014, 0.3202, 0.8226], ["O", 0.1001, 0.5515, 0.8112], ["Y", 0.8032, 0.1178, 0.7537], ["O", 0.6096, 0.8045, 0.6581], ["O", 0.948, 0.288, 0.7187], ["Al", 0.3222, 0.7486, 0.7353], ["Y", 0.4534, 0.0603, 0.7655], ["O", 0.5254, 0.0131, 0.9571], ["O", 0.0229, 0.633, 0.9107], ["Y", 0.0668, 0.1918, 0.8245], ["O", 0.7058, 0.0139, 0.9174], ["O", 0.3093, 0.2573, 0.9043], ["Al", 0.9499, 0.4067, 0.7974], ["O", 0.4576, 0.5223, 0.8494], ["O", 0.4517, 0.4515, 0.6584], ["O", 0.5651, 0.5257, 0.9601], ["O", 0.7786, 0.4739, 0.7129], ["Y", 0.9491, 0.6474, 0.741], ["O", 0.6712, 0.3494, 0.6591], ["Y", 0.1565, 0.7839, 0.8043], ["Al", 0.7163, 0.1319, 0.8271], ["Al", 0.8698, 0.4873, 0.9309], ["O", 0.3277, 0.1552, 0.6599], ["O", 0.7343, 0.8975, 0.7703], ["Al", 0.5836, 0.9115, 0.6822], ["O", 0.8511, 0.3229, 0.9175], ["O", 0.2778, 0.3387, 0.7079], ["O", 0.6559, 0.1971, 0.7382], ["O", 0.6929, 0.8407, 0.9589], ["O", 0.8534, 0.8211, 0.9154], ["O", 0.5687, 0.8198, 0.8755], ["Al", 0.9835, 0.8316, 0.6725], ["O", 0.8895, 0.4707, 0.7699], ["Y", 0.9782, 0.1481, 0.6887], ["O", 0.1502, 0.8532, 0.9598], ["Y", 0.5154, 0.7985, 0.9263], ["Y", 0.1666, 0.17, 0.941], ["O", 0.3166, 0.7943, 0.9109], ["Y", 0.3229, 0.5809, 0.816], ["Y", 0.1571, 0.345, 0.7481], ["O", 0.8769, 0.5585, 0.8546], ["O", 0.0305, 0.9984, 0.862], ["O", 0.1545, 0.2834, 0.6567], ["O", 0.9771, 0.1497, 0.9173], ["O", 0.9816, 0.9794, 0.6591], ["Y", 0.665, 0.5259, 0.6815], ["Al", 0.7343, 0.4303, 0.8369], ["O", 0.8328, 0.1617, 0.9616], ["Y", 0.0607, 0.5341, 0.8655], ["Al", 0.9985, 0.8518, 0.942], ["Y", 0.5302, 0.3558, 0.9293], ["O", 0.9792, 0.7955, 0.7803], ["O", 0.5315, 0.0174, 0.6608], ["Al", 0.0014, 0.3195, 0.9331], ["O", 0.265, 0.6047, 0.6552], ["O", 0.8393, 0.0836, 0.8367], ["Al", 0.1725, 0.6303, 0.9313], ["O", 0.6378, 0.0516, 0.7935], ["O", 0.4124, 0.816, 0.7002], ["Y", 0.8164, 0.975, 0.8773], ["O", 0.4872, 0.2586, 0.7809], ["O", 0.5754, 0.3212, 0.8552], ["O", 0.2693, 0.5701, 0.7344], ["O", 0.2581, 0.2261, 0.8487], ["Y", 0.9553, 0.7631, 0.8757], ["O", 0.3172, 0.6716, 0.9574], ["O", 0.1439, 0.7766, 0.8519], ["Y", 0.6722, 0.4061, 0.7605], ["Y", 0.7531, 0.7222, 0.8], ["Y", 0.3362, 0.9878, 0.9292], ["Al", 0.5867, 0.6706, 0.8691], ["Y", 0.3807, 0.85, 0.8609], ["O", 0.1395, 0.8388, 0.6597], ["Y", 0.1289, 0.9792, 0.7499], ["O", 0.7376, 0.6321, 0.7546], ["O", 0.379, 0.8121, 0.812], ["O", 0.3248, 0.0528, 0.7251], ["Y", 0.2747, 0.4174, 0.8798], ["Y", 0.764, 0.2783, 0.6954], ["O", 0.5844, 0.6401, 0.7059], ["Al", 0.7111, 0.6587, 0.9347], ["O", 0.9587, 0.8235, 0.711], ["O", 0.9773, 0.9883, 0.9619], ["O", 0.0098, 0.5075, 0.9577], ["O", 0.6922, 0.3244, 0.9583], ["Al", 0.6904, 0.168, 0.9362], ["O", 0.1406, 0.4691, 0.9115], ["O", 0.1316, 0.9753, 0.9139], ["Al", 0.5246, 0.1653, 0.8733], ["O", 0.8484, 0.1954, 0.6594], ["O", 0.2612, 0.3658, 0.7939], ["Y", 0.3351, 0.975, 0.6842]]}, "definitions": "The barrier for holes is the channel's valence edge less the insulator's, and that for electrons is the insulator's conduction edge less the channel's. By our own rule, the glass's valence edge passes over one filled level for every 20 anions, which in oxides usually puts it 0.2 to 0.7 eV under the highest, and with nitrogen can put it further. Its conduction edge passes over up to as many empty levels that are spread over fewer than ten atoms.", "run_times": ["r²SCAN and HSE06 on the channel's crystal (4 atoms): 11 s on 16 vCPUs (Intel Xeon).", "melt, quench and vibrations of the glass with PET-MAD, 6 runs (105 atoms): 1,989 to 2,184 s each on 4 vCPUs (AMD EPYC).", "r²SCAN relaxation of the glass in the DFT code, 6 runs (105 atoms): 94 to 702 s each on 16 vCPUs (AMD EPYC, Intel Xeon).", "levels of the glass in the DFT code, once with HSE06 and twice with dielectric-dependent PBE0, 6 runs (105 atoms): 182 to 399 s each on 16 vCPUs (AMD EPYC, Intel Xeon).", "melt and quench of the insulator on the channel with PET-MAD, 10 runs (287 atoms): 1,051 to 1,559 s each on 16 vCPUs (AMD EPYC).", "r²SCAN relaxation of the stack in the DFT code, 10 runs (377 atoms): 304 to 1,069 s each on 16 vCPUs (AMD EPYC, Intel Xeon)."]}